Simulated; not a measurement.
{"formula": "Na3Ni2RuO6", "space_group": "C2/m", "property": "band gap", "method": {"name": "HSE06, without phonons or spin–orbit coupling", "program": "dft", "known_error": "In our tests on 44 magnetic insulators of 3d metals, HSE06 missed the measured gap, mostly an edge of absorption, by 0.7 eV on average, and was usually too wide."}, "notes": ["Whether the gap is direct is judged in the zone of the magnetic cell, which is twice as large as the crystal's primitive cell and folds its bands.", "An atomic sphere holds only a third to three quarters of a 4d or 5d ion's spin.", "The remaining notes are on the crystal's structure and ground state.", "r²SCAN+U can choose the wrong magnetic order, or give one to a crystal that really has none."], "caution": "Some of these results are doubtful; see the notes after them.", "structure": {"cell": {"a": 5.261, "b": 9.111, "c": 5.539, "beta": 108.49}, "sites": [["Na", "2a", 0, 0, 0], ["Na", "4g", 0, 0.3277, 0], ["Ni", "4h", 0, 0.1664, 0.5], ["Ru", "2d", 0, 0.5, 0.5], ["O", "4i", 0.2518, 0, 0.7029], ["O", "8j", 0.2262, 0.3416, 0.7032]], "relaxed_in": "r²SCAN+U (U = 2.4 eV on Ni)", "starting_structure": "a calculated one from the Open Quantum Materials Database"}, "values": {"band_gap_eV": 1.85, "gap_type": "indirect", "least_direct_gap_eV": 2.14, "sizes_of_the_largest_moments_within_atomic_spheres_μB": {"Ru": 1.73, "Ni": 1.68}}, "ground_state": {"method": "r²SCAN+U", "program": "dft", "energy_above_hull_meV_per_atom": 0, "band_gap_eV": 0.93, "magnetic_order": "antiferromagnetic", "kind_of_order_is_decided_in_this_method": false}, "notes_on_the_results": {"notes": ["HSE06 can hold up moments and open a false gap in a compound of a 4d or 5d metal that is really a metal, as many ruthenates and molybdates are.", "The remaining notes are on the crystal's structure and ground state.", "The magnetic order is undecided, since the lowest states are too close to rank with confidence.", "The ground state leaves out spin–orbit coupling, which is strong on Ru, and can change or remove the moments, and with them the order and any gap."]}, "run_times": {"this_property": ["HSE06 single point with band energies (24 atoms, 30 k-points, bands at 8 k-points, spin-polarised): 80 s on 16 vCPUs (Intel Xeon)."]}}